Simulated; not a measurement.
{"property": "binding energies and charge levels of a defect pair", "host": "monoclinic HfO₂", "formula": "HfO2", "space_group": "P2_1/c", "defect": "Ba on a site of Hf next to Nb on a site of Hf", "symbol": "Ba_Hf–Nb_Hf", "method": "The defects' values and the gaps are calculated by DFT, and not measured. The main ones are the hybrid HSE06's, with PBE0's and r²SCAN's beside them where those were obtained. The program is the DFT code, a plane-wave PAW code, at 420 eV, with one mean-value k-point in each supercell. In every functional the cell is held at r²SCAN's lattice, and the host's sites and the distances between them are r²SCAN's. At each charge r²SCAN relaxed many starts in the small cell (sites, bonds made or broken, spins and random moves), and the best of those in the main cell. HSE06 then relaxed the best few at the charges that might be stable, with further starts where a carrier might settle on one atom. PBE0, whose gap is wider, relaxed HSE06's lowest states again. Charged cells have Kumagai and Oba's correction (Phys. Rev. B 89, 195205), by our own code, with the static permittivity. Band edges are the perfect crystal's in the same functional, a hybrid's from a coarse mesh plus r²SCAN's change to a fine one, and they aren't shifted to the measured gap. As a check of the size, r²SCAN's lowest structures were relaxed again in the large cell. There is no spin–orbit coupling, dispersion term or vibrational energy. Each run's spin is collinear and fixed. Open shells with no net spin were tried only on dangling bonds in a covalent crystal, or where some moments had turned over by themselves. Holes on separate anions were mostly tried only with parallel spins, so their net spin is undecided.", "known_error": "Against 60 measured levels of pairs, most of them in Si and none a deep one in an oxide, this method's HSE06 missed by 0.09 eV on average and by at most 0.42, so close levels or spins may be in the wrong order, and 14 of the 60 came out metastable or at or beyond a band's edge. Against 18 measured binding energies HSE06 missed by 0.21 eV on average and by at most 0.74, nearly always binding too strongly. Other functionals' values weren't checked against measurements. Levels in wide-gap oxides and nitrides are probably less sure, since they move with the share of exact exchange. The large cell moved about 95% of r²SCAN's levels and bindings by 0.09 eV or less, though it tends to move a layered host's further. Searching 61 defects again, with three times the random moves, found a lower state in HSE06 for 5 of them, by 0.2 to 0.5 eV, and at 7 of 183 stable charges.", "definitions": "The two parts are nearest neighbours of their kinds of site, and an interstitial lies beside its partner or on an atom beside it. A binding energy is the separate parts' energy less the pair's, so it's positive where they attract. At a fixed charge the parts share it in the cheapest way that their counted states allow, which may leave a hole (h⁺) or an electron (e⁻) to the crystal. At a given Fermi level each has its own stable charge, and electrons come and go at that level. A neutral defect is the lowest of its neutral state and its charged ones with their carriers given to the crystal, at the band's edge or self-trapped. Each charge has the lowest sites, shape and spin that were found for it, so a level may join states on unlike sites. Levels are thermodynamic. Stable charges, structures and unlabelled values are HSE06's. A level at or just beyond an edge is of a localised state, and may lie inside the real gap, above all where HSE06's is too narrow. Another functional's values are for the same charges, from its own valence band, and may lie outside its own gap. They're left out where no such state was obtained in it, or its lowest isn't counted. A state isn't counted if a carrier has over 30% of its weight spread on the far half of the atoms, so shallow, hydrogen-like levels are missing, and such a donor or acceptor shows as charged across the gap. Nor is one in which the host breaks down at an extreme charge, by joining its anions with more holes than the parts bring or by further atoms leaving their sites, though most that have a milder charge's shape do count, as do most pairs with v_O at +2. Such states weren't searched in full. A state's energy is its cell's less the perfect cell's, with its electrons exchanged at the valence band's top and no reservoir for its atoms. Its nearest atoms are in Å from its middle. An atom's moment is the spin in its share of the cell, which can be a neighbour's dangling bond's. A small v is a vacancy.", "notes_with_values_in_HSE06_unless_they_name_another_method": ["Some of these results are doubtful; see the notes after them."], "band_gap_eV": {"HSE06": 5.69, "PBE0": 6.45, "r2SCAN": 4.59}, "binding_energies": {"at_fixed_charge": [{"reaction": "Ba_Hf(+1) + Nb_Hf(+1) → Ba_Hf–Nb_Hf(+2)", "binding_eV": {"HSE06": 0.19, "r2SCAN": 0.13}}, {"reaction": "Ba_Hf(0) + Nb_Hf(+1) → Ba_Hf–Nb_Hf(+1)", "binding_eV": {"HSE06": 0.39, "PBE0": 0.39, "r2SCAN": 0.35, "r2SCAN_in_the_large_cell": 0.39}}, {"reaction": "Ba_Hf(-2) + Nb_Hf(+1) → Ba_Hf–Nb_Hf(-1)", "binding_eV": {"HSE06": 0.75, "PBE0": 0.75, "r2SCAN": 0.69, "r2SCAN_in_the_large_cell": 0.71}}, {"reaction": "Ba_Hf(-2) + Nb_Hf(0) → Ba_Hf–Nb_Hf(-2)", "binding_eV": {"HSE06": 0.24, "PBE0": 0.24, "r2SCAN": 0.26, "r2SCAN_in_the_large_cell": 0.27}}, {"reaction": "Ba_Hf(-2) + Nb_Hf(-1) → Ba_Hf–Nb_Hf(-3)", "binding_eV": {"HSE06": -0.3, "PBE0": -0.3, "r2SCAN": -0.25, "r2SCAN_in_the_large_cell": -0.26}}], "by_fermi_level_in_HSE06": [{"fermi_level": "the host's own trapped hole's", "reaction": "Ba_Hf(+1) + Nb_Hf(+1) → Ba_Hf–Nb_Hf(+2)", "doubt": "Undecided, since in HSE06 it would move by -0.7 eV with the rearranged states that aren't counted.", "binding_eV": {"HSE06": 0.19}}, {"fermi_level": "mid-gap", "reaction": "Ba_Hf(-2) + Nb_Hf(+1) → Ba_Hf–Nb_Hf(-1)", "binding_eV": {"HSE06": 0.75}}, {"fermi_level": "the conduction band's bottom", "reaction": "Ba_Hf(-2) + Nb_Hf(-1) → Ba_Hf–Nb_Hf(-3)", "binding_eV": {"HSE06": -0.3}}], "between_neutral_defects_in_HSE06": {"binding_eV": {"HSE06": 2.7}, "with_their_carriers_in_the_crystal": []}, "further_apart_in_r2SCAN": {"charge": -1, "about": "Some pairings beyond nearest neighbours, on the nearest pair's kinds of site, each relaxed once at its spin, with no search. A negative energy means that it's bound more strongly.", "pairings": [{"sites_apart_Å": 4.54, "energy_above_the_nearest_pair_eV": {"r2SCAN": 0.46}}]}}, "stable_charges_in_HSE06": [2, 1, -1, -2, -3], "charge_transition_levels": [{"transition": "(+2/+1)", "above_valence_band_eV": {"HSE06": 0.52, "r2SCAN": -0.09}, "below_conduction_band_in_HSE06_eV": 5.17}, {"transition": "(+1/-1)", "above_valence_band_eV": {"HSE06": 1.39, "PBE0": 1.77, "r2SCAN": 0.62, "r2SCAN_in_the_large_cell": 0.65}, "below_conduction_band_in_HSE06_eV": 4.3}, {"transition": "(-1/-2)", "above_valence_band_eV": {"HSE06": 4.26, "PBE0": 4.64, "r2SCAN": 3.59, "r2SCAN_in_the_large_cell": 3.59}, "below_conduction_band_in_HSE06_eV": 1.43}, {"transition": "(-2/-3)", "above_valence_band_eV": {"HSE06": 5.06, "PBE0": 5.45, "r2SCAN": 4.27, "r2SCAN_in_the_large_cell": 4.28}, "below_conduction_band_in_HSE06_eV": 0.63}], "levels_of_metastable_charges_between": [{"transition": "(+1/0)", "above_valence_band_eV": {"HSE06": 1.44, "r2SCAN": 0.52}, "below_conduction_band_in_HSE06_eV": 4.25}, {"transition": "(0/-1)", "above_valence_band_eV": {"HSE06": 1.34, "r2SCAN": 0.72}, "below_conduction_band_in_HSE06_eV": 4.35}], "parts_alone": {"Ba_Hf": {"stable_charges_in_HSE06": [1, 0, -2], "charge_transition_levels": [{"transition": "(+1/0)", "above_valence_band_eV": {"HSE06": 0.71, "r2SCAN": 0.14}, "below_conduction_band_in_HSE06_eV": 4.97}, {"transition": "(0/-2)", "above_valence_band_eV": {"HSE06": 1.57, "PBE0": 1.95, "r2SCAN": 0.79, "r2SCAN_in_the_large_cell": 0.81}, "below_conduction_band_in_HSE06_eV": 4.12}], "levels_of_metastable_charges_between": [{"transition": "(0/-1)", "above_valence_band_eV": {"HSE06": 1.62, "PBE0": 2.01, "r2SCAN": 0.71, "r2SCAN_in_the_large_cell": 0.7}, "below_conduction_band_in_HSE06_eV": 4.06}, {"transition": "(-1/-2)", "above_valence_band_eV": {"HSE06": 1.51, "PBE0": 1.89, "r2SCAN": 0.88, "r2SCAN_in_the_large_cell": 0.92}, "below_conduction_band_in_HSE06_eV": 4.18}]}, "Nb_Hf": {"stable_charges_in_HSE06": [1, 0, -1], "charge_transition_levels": [{"transition": "(+1/0)", "above_valence_band_eV": {"HSE06": 3.75, "PBE0": 4.13, "r2SCAN": 3.15, "r2SCAN_in_the_large_cell": 3.15}, "below_conduction_band_in_HSE06_eV": 1.94}, {"transition": "(0/-1)", "above_valence_band_eV": {"HSE06": 4.51, "PBE0": 4.9, "r2SCAN": 3.76, "r2SCAN_in_the_large_cell": 3.76}, "below_conduction_band_in_HSE06_eV": 1.17}]}}, "states": [{"method": "HSE06", "charge": 2, "stable_for_fermi_levels_eV": [0.0, 0.52], "net_spin_μB": 1, "structure": "One Ba lies 0.54 Å from a 7-fold site of Hf, with 9 O at 2.40 to 3.29 Å. One Nb lies on a 7-fold site of Hf, with 7 O at 1.83 to 2.27 Å. One O lies between the sites, with 1 O at 1.45 Å, 3 Hf at 2.08 to 2.82 Å and 1 Ba at 2.71 Å. A 3-fold site of O is empty, 1.59 Å from the Ba, 4.00 Å from the Nb and 1.13 Å from the O. Its largest moments, in μB, are 0.63 on O and 0.31 on O.", "energy_eV": {"HSE06": 20942.646}, "of_which_Kumagai_Oba_correction_eV": 0.145, "nearest_atoms": ["Ba -1.57 -0.33 -0.24", "Nb 0.96 2.69 -0.51", "O 0.83 -1.31 0.56", "O 2.11 -1.33 1.22", "O -0.62 1.81 -0.78", "O -0.13 4.16 0.15", "O 1.57 1.26 0.85", "Hf 0.97 -2.88 -0.80", "O 2.51 3.72 -1.45", "O 0.31 3.27 -2.41", "Hf 0.48 -0.31 2.39", "O 2.08 3.69 1.12", "O 2.02 1.08 -1.71", "O -2.99 -1.67 -1.74", "O -1.14 0.68 2.02", "O -3.16 -1.71 1.18", "O 0.04 -1.79 -2.30", "O -3.04 1.14 -1.83", "O 2.48 -1.51 -1.52", "O -0.91 -3.52 -0.75", "O -0.67 -1.92 2.82", "O -3.57 1.18 0.99", "O 1.67 -3.97 0.87", "Hf 3.17 0.09 -0.14", "O -5.00 -1.78 -2.42"], "next_state_found": {"method": "HSE06", "higher_by_eV": {"HSE06": 0.95}, "net_spin_μB": 3, "structure": "One Nb lies on a 7-fold site of Hf, with 7 O at 1.92 to 2.26 Å. One Ba lies 0.38 Å from a 7-fold site of Hf, with 8 O at 2.42 to 3.19 Å. Those two atoms are 4.04 Å apart. Its largest moments, in μB, are 0.70 on O, 0.61 on O, 0.52 on O, 0.43 on O, 0.33 on O and 0.23 on O."}}, {"method": "HSE06", "charge": 1, "stable_for_fermi_levels_eV": [0.52, 1.39], "net_spin_μB": 0, "structure": "One Ba lies 0.55 Å from a 7-fold site of Hf, with 8 O at 2.38 to 3.05 Å. One Nb lies on a 7-fold site of Hf, with 7 O at 1.82 to 2.27 Å. One O lies between the sites, with 1 O at 1.45 Å, 3 Hf at 2.09 to 2.81 Å and 1 Ba at 2.68 Å. A 3-fold site of O is empty, 1.55 Å from the Ba, 4.00 Å from the Nb and 1.16 Å from the O.", "energy_eV": {"HSE06": 20943.168}, "of_which_Kumagai_Oba_correction_eV": 0.013, "nearest_atoms": ["Ba -1.53 -0.31 -0.21", "Nb 0.94 2.70 -0.53", "O 0.83 -1.33 0.56", "O 2.12 -1.34 1.22", "O -0.65 1.84 -0.79", "O -0.14 4.16 0.13", "O 2.49 3.72 -1.47", "Hf 0.98 -2.89 -0.81", "O 0.28 3.26 -2.43", "O 1.54 1.24 0.85", "Hf 0.48 -0.32 2.39", "O 2.07 3.68 1.10", "O 1.99 1.08 -1.72", "O -2.81 -1.66 -1.70", "O -1.16 0.67 2.09", "O -3.17 -1.70 1.15", "O 0.07 -1.82 -2.33", "O -3.08 1.12 -1.83", "O 2.49 -1.50 -1.53", "O -0.88 -3.57 -0.78", "O -0.68 -1.93 2.80", "O -3.58 1.18 0.99", "O 1.66 -3.98 0.85", "Hf 3.15 0.08 -0.15"], "next_state_found": {"method": "HSE06", "higher_by_eV": {"HSE06": 0.14}, "net_spin_μB": 0, "structure": "One O lies between the sites, with 1 O at 1.44 Å, 3 Hf at 2.07 to 2.82 Å and 1 Ba at 2.69 Å. One Ba lies 0.57 Å from a 7-fold site of Hf, with 8 O at 2.37 to 3.01 Å. One Nb lies on a 7-fold site of Hf, with 7 O at 1.93 to 2.26 Å. A 3-fold site of O is empty, 1.20 Å from the O, 1.52 Å from the Ba and 4.52 Å from the Nb."}}, {"method": "HSE06", "charge": 0, "stable_for_fermi_levels_eV": null, "net_spin_μB": 1, "structure": "One Ba lies 0.38 Å from a 7-fold site of Hf, with 8 O at 2.39 to 3.28 Å. One Nb lies on a 7-fold site of Hf, with 7 O at 1.82 to 2.26 Å. Those two atoms are 3.95 Å apart. Its largest moments, in μB, are 0.52 on O and 0.44 on O.", "energy_eV": {"HSE06": 20944.605}, "of_which_Kumagai_Oba_correction_eV": 0}, {"method": "HSE06", "charge": -1, "stable_for_fermi_levels_eV": [1.39, 4.26], "net_spin_μB": 0, "structure": "One Ba lies on a 7-fold site of Hf, with 8 O at 2.34 to 3.37 Å. One Nb lies on a 7-fold site of Hf, with 7 O at 1.85 to 2.34 Å. Those two atoms are 3.36 Å apart.", "energy_eV": {"HSE06": 20945.941}, "of_which_Kumagai_Oba_correction_eV": 0.183, "nearest_atoms": ["Ba -1.17 0.15 -1.19", "Nb 1.17 -0.15 1.19", "O -0.34 0.92 1.12", "O 0.86 -0.81 -0.55", "O 0.02 -1.61 1.80", "O 1.87 1.32 2.51", "O 2.27 -1.13 2.72", "O 2.26 1.43 -0.06", "O 3.00 -1.23 0.22", "O -0.13 2.17 -1.81", "O -2.16 -1.38 -2.73", "O -2.57 -1.42 0.21", "O -2.54 1.48 -2.89", "O -2.95 1.53 0.06"], "next_state_found": {"method": "HSE06", "higher_by_eV": {"HSE06": 0.04}, "net_spin_μB": 0, "structure": "One Ba lies on a 7-fold site of Hf, with 7 O at 2.33 to 2.57 Å. One Nb lies on a 7-fold site of Hf, with 7 O at 1.81 to 2.23 Å. Those two atoms are 4.01 Å apart."}}, {"method": "HSE06", "charge": -2, "stable_for_fermi_levels_eV": [4.26, 5.06], "net_spin_μB": 1, "structure": "One Ba lies on a 7-fold site of Hf, with 7 O at 2.35 to 2.58 Å. One Nb lies on a 7-fold site of Hf, with 7 O at 1.92 to 2.38 Å. Those two atoms are 3.33 Å apart. Its largest moments, in μB, are 0.74 on Nb.", "energy_eV": {"HSE06": 20950.198}, "of_which_Kumagai_Oba_correction_eV": 0.547, "nearest_atoms": ["Ba -1.21 0.13 -1.14", "Nb 1.21 -0.13 1.14", "O 0.95 -0.67 -0.69", "O -0.45 0.96 1.14", "O -0.01 -1.65 1.79", "O 1.83 1.36 2.55", "O 2.27 -1.14 2.73", "O 2.28 1.48 -0.06", "O 3.02 -1.31 0.16", "O -0.14 2.15 -1.81", "O -2.18 -1.38 -2.72", "O -2.62 -1.44 0.22", "O -2.56 1.46 -2.87", "O -3.02 1.53 0.05"], "next_state_found": {"method": "HSE06", "higher_by_eV": {"HSE06": 0.04}, "net_spin_μB": 1, "structure": "One Ba lies on a 7-fold site of Hf, with 7 O at 2.33 to 2.58 Å. One Nb lies on a 7-fold site of Hf, with 7 O at 1.84 to 2.27 Å. Those two atoms are 3.97 Å apart. Its largest moments, in μB, are 0.76 on Nb."}}, {"method": "HSE06", "charge": -3, "stable_for_fermi_levels_eV": [5.06, 5.69], "net_spin_μB": 2, "structure": "One Ba lies on a 7-fold site of Hf, with 7 O at 2.33 to 2.59 Å. One Nb lies on a 7-fold site of Hf, with 7 O at 2.03 to 2.35 Å. Those two atoms are 3.35 Å apart. Its largest moments, in μB, are 1.41 on Nb.", "energy_eV": {"HSE06": 20955.255}, "of_which_Kumagai_Oba_correction_eV": 1.091, "nearest_atoms": ["Ba -1.25 0.12 -1.11", "Nb 1.25 -0.12 1.11", "O 0.90 -0.71 -0.80", "O -0.50 1.01 1.12", "O -0.08 -1.71 1.78", "O 1.80 1.41 2.61", "O 2.29 -1.18 2.75", "O 2.25 1.51 -0.08", "O 3.01 -1.33 0.12", "O -0.18 2.13 -1.83", "O -2.22 -1.39 -2.72", "O -2.68 -1.46 0.22", "O -2.60 1.45 -2.87", "O -3.09 1.52 0.05"], "next_state_found": {"method": "HSE06", "higher_by_eV": {"HSE06": 0.07}, "net_spin_μB": 2, "structure": "One Ba lies 0.36 Å from a 7-fold site of Hf, with 8 O at 2.37 to 3.33 Å. One Nb lies on a 7-fold site of Hf, with 7 O at 2.05 to 2.36 Å. Those two atoms are 3.65 Å apart. Of the host's other atoms, these have drawn together: Hf–O from 3.57 to 2.54 Å. Its largest moments, in μB, are 1.47 on Nb."}}, {"method": "HSE06", "charge": -4, "stable_for_fermi_levels_eV": null, "net_spin_μB": 1, "structure": "One Ba lies 0.35 Å from a 7-fold site of Hf, with 7 O at 2.38 to 2.66 Å. One Nb lies on a 7-fold site of Hf, with 7 O at 2.08 to 2.44 Å. Those two atoms are 3.29 Å apart. Of the host's other atoms, these have drawn together: O–Hf from 3.57 to 2.44 Å. Its largest moments, in μB, are 0.81 on Nb.", "energy_eV": {"HSE06": 20961.266}, "of_which_Kumagai_Oba_correction_eV": 1.751}, {"method": "HSE06", "charge": -5, "stable_for_fermi_levels_eV": null, "net_spin_μB": 0, "structure": "One Ba lies 0.40 Å from a 7-fold site of Hf, with 7 O at 2.38 to 2.71 Å. One Nb lies 0.43 Å from a 7-fold site of Hf, with 7 O at 2.13 to 2.40 Å and 1 Hf at 2.84 Å. Those two atoms are 3.35 Å apart. Of the host's other atoms, these have drawn together: O–Hf from 3.57 to 2.36 Å.", "energy_eV": {"HSE06": 20967.414}, "of_which_Kumagai_Oba_correction_eV": 2.556}, {"method": "HSE06", "charge": -6, "stable_for_fermi_levels_eV": null, "net_spin_μB": 1, "structure": "One Ba lies 0.43 Å from a 7-fold site of Hf, with 8 O at 2.37 to 3.16 Å. One Nb lies 0.38 Å from a 7-fold site of Hf, with 6 O at 2.04 to 2.29 Å and 1 Hf at 2.70 Å. Those two atoms are 3.95 Å apart. Of the host's other atoms, these have drawn apart: Hf–O from 2.25 to 3.01 Å. Its largest moments, in μB, are 0.82 on Nb.", "energy_eV": {"HSE06": 20973.911}, "of_which_Kumagai_Oba_correction_eV": 3.42}], "search": {"charges_tried": [-7, -6, -5, -4, -3, -2, -1, 0, 1, 2], "r2SCAN_relaxations_in_the_small_cell": 580, "r2SCAN_relaxations_in_the_main_cell": 88, "HSE06_relaxations": 51}, "host_crystal": {"lattice": "relaxed in r²SCAN", "primitive_cell_Å": ["5.1140 0.0000 -0.0063", "0.0000 5.1815 0.0000", "-0.8642 0.0000 5.2243"], "atoms_Å": ["Hf 0.8923 0.2168 1.5230", "Hf 3.3574 4.9648 3.6950", "Hf 3.7896 2.8075 1.0828", "Hf 0.4602 2.3740 4.1351", "O -0.1845 3.8465 2.7241", "O 4.4343 1.3350 2.4938", "O 4.0022 1.2557 5.1060", "O 0.2476 3.9258 0.1120", "O 1.6318 0.8613 3.4243", "O 2.6180 4.3202 1.7937", "O 2.1859 3.4521 4.4058", "O 2.0639 1.7294 0.8121"], "static_permittivity_in_r2SCAN_xx_yy_zz": [19.8, 18.3, 15.0], "supercells": {"small": {"atoms": 96, "nearest_image_Å": 10.6}, "main": {"atoms": 144, "nearest_image_Å": 12.4, "matrix": [[-1, 2, -1], [1, 2, 1], [2, -1, -1]], "k_point": [0.23, -0.23, -0.208]}, "large": {"atoms": 288, "nearest_image_Å": 15.9}}}, "notes_on_the_results": {"notes_with_values_in_HSE06_unless_they_name_another_method": ["Ba_Hf–Nb_Hf(+2) has more of the host's atoms off their sites than at -1, so its further carriers may be held by the rearranged host as much as by the defect.", "Ba_Hf–Nb_Hf(+2) wasn't searched in full, and its shape wasn't carried to further charges.", "Ba_Hf–Nb_Hf(+1) has more of the host's atoms off their sites than at -1, so its further carriers may be held by the rearranged host as much as by the defect.", "Ba_Hf(+1) has more of the host's atoms off their sites than at -2, so its further carriers may be held by the rearranged host as much as by the defect.", "Ba_Hf(+1) wasn't searched in full, and its shape wasn't carried to further charges or to pairs, so a pair's binding against it may be too weak.", "Ba_Hf(0) has more of the host's atoms off their sites than at -2, so its further carriers may be held by the rearranged host as much as by the defect.", "Ba_Hf(+2) has a state in which atoms of the host have joined or left their sites to take the further holes, which isn't counted. It would lie under the less positive charges for a Fermi level below 0.75 eV.", "In HSE06 the host traps a hole by itself, 0.10 eV from the band's edge, so a further one that a defect holds no more than 0.05 eV deeper isn't counted."]}, "run_times": ["search of many r²SCAN relaxations, four at a time, in the small cell, 14 runs (96 atoms): 1,772 to 5,275 s each on 16 vCPUs (AMD EPYC).", "r²SCAN relaxation, in the main cell, 90 runs: 79 to 726 s each on 8 vCPUs (AMD EPYC, Intel Xeon).", "HSE06 band edges, in the primitive cell (12 atoms): 17 s on 32 vCPUs (AMD EPYC).", "r²SCAN band edges, in the primitive cell, 2 runs (12 atoms): 8 to 42 s each on 32 vCPUs (AMD EPYC).", "HSE06 relaxation, in the main cell, 52 runs: 7 to 44 s each on one H100.", "r²SCAN relaxation, in the large cell: 94 s on 32 vCPUs (AMD EPYC).", "r²SCAN relaxation, in the large cell, 4 runs: 8 to 14 s each on one H100.", "PBE0 relaxation, in the main cell, 5 runs: 6 to 17 s each on one H100.", "PBE0 band edges, in the primitive cell (12 atoms): 15 s on 32 vCPUs (AMD EPYC)."]}